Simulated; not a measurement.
{"material": "AlN with Mg on 16.7% of the cation sites and Hf on 16.7% of the cation sites, as a (0001) film at -1% biaxial strain", "series": ["AlN with 8 Mg on cation sites and 8 X on cation sites, in a cell of 48 formula units, as a film at -1% strain: the element X changes", "AlN with n Mg on cation sites and n Hf on cation sites, in a cell of 48 formula units, as a film at -1% strain: the number n changes", "AlN with 8 Mg on cation sites and 8 Hf on cation sites, in a cell of 48 formula units, as a film: the strain changes", "AlN with 8 X on cation sites and 8 Hf on cation sites, in a cell of 48 formula units, as a film at -1% strain: the element X changes"], "method": "Plane-wave PAW DFT in our DFT code, with static nuclei, in a neutral periodic cell of 48 formula units, Al32Mg8Hf8N48. Structures were searched with the learned potential PET-MAD, which also proposed the steps, and relaxed on r²SCAN+rVV10's forces at the k-point (¼, ¼, ¼). Values in r²SCAN, PBEsol and LDA are each relaxed again in that functional, on its own lattice, and HSE06's are single points on the r²SCAN+rVV10 structures. Energies, gaps and charges are taken on four k-points that include Γ, after a search for lower electronic states, which also tries spin in the main method, and in the others if the gap is narrow. A gap is between the last filled and the first empty level there, a defect's included. The smooth cutoff is centred at 570 eV, or 510 eV in HSE06. The film is a bulk cell with no surfaces, whose plane is held at this strain from the same composition's stress-free wurtzite phase (positive is tensile). Its height is free. The cations are in one fixed quasi-random arrangement. Coordinations are Hoppe's effective ones, with their weighted bond lengths. The layered structure is the wurtzite's own cell, relaxed with each column's mean buckling held at zero, so it needn't be a minimum. Two cells' levels are lined up by the mean electrostatic potential at their N atoms. There is no vibrational, surface or interface energy.", "known_errors": ["The checks against measurements give mean differences, for r²SCAN+rVV10 unless another method is named. Our marks were set beforehand. A value's is in brackets, and changes between compositions or stresses have to be within 50% of their size, with 80% going the right way.", "The lattice constant a, against AlScN and GaScN films: 0.8% off on 13 values (mark 1%); the changes are 31% off; 9 of 9 go the right way. This met our marks.", "The ratio c/a, against AlScN, AlBN, GaScN and ZnMgO films: 0.9% off on 20 values (mark 1.5%); the changes are 33% off; 12 of 12 go the right way. This met our marks.", "The HSE06 gap, against AlScN, AlBN, AlYN and ZnMgO films: 12% off on 13 values (mark 10%); the changes are 39% off; 7 of 8 go the right way. This missed our marks.", "The dopant's share past which rock salt is lower than wurtzite, against where it first appears in films: 33% off on 4 values (mark 25%). This missed our marks. It's 49% against 35 to 40% in AlScN, 37% against 58% in ZnMgO, and 19% against 30% in AlCrN.", "Other dopants weren't checked, nor the effects of vacancies or strain.", "VASP's r²SCAN+rVV10 differs by 1% on 7 energies (of 339 meV per formula unit on average).", "In undoped crystals, on 33 energies (of 350 meV per formula unit on average), the differences from the RPA are 3% for r²SCAN+rVV10, 5% for r²SCAN, 9% for PBEsol, 6% for LDA and 4% for HSE06.", "A doped cell's stress-free phases are searched twice, the second time harder. So a lower form may remain.", "Another quasi-random arrangement of the dopants changed 36 energies between phases by 5% on average, and 27 meV per formula unit at most."], "energy_over_the_wurtzite_phase_meV_per_formula_unit": {"layered hexagonal (held flat)": {"r²SCAN+rVV10": 324.0, "r²SCAN": 331.5, "PBEsol": 290.3, "LDA": 291.3, "HSE06": 325.6, "methods_agree_on_the_sign": "yes"}}, "lowest_of_these": {"r²SCAN+rVV10": "wurtzite", "r²SCAN": "wurtzite", "PBEsol": "wurtzite", "LDA": "wurtzite", "HSE06": "wurtzite"}, "changes": {"from": "AlN with Mg on 16.7% of the cation sites and Hf on 16.7% of the cation sites, as a (0001) film at 0% biaxial strain", "the layered hexagonal (held flat) phase's energy over the wurtzite phase's, in meV per formula unit": {"r²SCAN+rVV10": 69.8, "r²SCAN": 68.6, "PBEsol": 68.1, "LDA": 70.8, "HSE06": 68.5, "methods_agree_on_the_sign": "yes"}, "the wurtzite phase's gap, in eV": {"r²SCAN+rVV10": 0.03, "r²SCAN": 0.03, "PBEsol": 0.01, "LDA": 0.04, "HSE06": -0.02, "methods_agree_on_the_sign": "too close to tell"}, "the wurtzite phase's last filled and first empty levels, in eV": {"HSE06": [-0.05, -0.07]}}, "phases": {"wurtzite": {"search": "PET-MAD relaxed 17 starts, of which 17 kept this phase, and r²SCAN+rVV10 refined 1.", "r²SCAN+rVV10": {"a_A": 3.203, "c_A": 5.083, "c_over_a": 1.587, "mean_u": 0.3853, "least_and_most_buckling_of_a_column_A": [0.38, 0.69], "volume_per_cation_site_A3": 22.59, "by_element": {"Al": {"coordination": 3.9, "bond_A": 1.895, "bader_charge_e": 2.5}, "Mg": {"coordination": 3.9, "bond_A": 2.05, "bader_charge_e": 1.69}, "Hf": {"coordination": 4.0, "bond_A": 2.034, "bader_charge_e": 2.31}, "N": {"coordination": 3.8, "bond_A": 1.932, "bader_charge_e": -2.33}}, "mean_stress_in_the_plane_GPa": -3.4}, "r²SCAN": {"a_A": 3.207, "c_A": 5.095}, "PBEsol": {"a_A": 3.211, "c_A": 5.087}, "LDA": {"a_A": 3.186, "c_A": 5.04}, "gap_eV": {"r²SCAN+rVV10": 2.69, "r²SCAN": 2.71, "PBEsol": 2.27, "LDA": 2.26, "HSE06": 3.45}}, "layered hexagonal (held flat)": {"r²SCAN+rVV10": {"a_A": 3.203, "c_A": 4.565, "c_over_a": 1.425, "mean_u": 0.5, "least_and_most_buckling_of_a_column_A": [0.0, 0.0], "volume_per_cation_site_A3": 20.29, "by_element": {"Al": {"coordination": 3.4, "bond_A": 1.825, "bader_charge_e": 2.52}, "Mg": {"coordination": 3.8, "bond_A": 1.97, "bader_charge_e": 1.7}, "Hf": {"coordination": 4.2, "bond_A": 2.015, "bader_charge_e": 2.31}, "N": {"coordination": 3.4, "bond_A": 1.869, "bader_charge_e": -2.35}}, "mean_stress_in_the_plane_GPa": -32.5}, "r²SCAN": {"a_A": 3.207, "c_A": 4.587}, "PBEsol": {"a_A": 3.211, "c_A": 4.551}, "LDA": {"a_A": 3.186, "c_A": 4.498}, "gap_eV": {"r²SCAN+rVV10": 1.25, "r²SCAN": 1.3, "PBEsol": 0.87, "LDA": 0.78, "HSE06": 1.95}, "last_filled_and_first_empty_levels'_shifts_from_the_wurtzite_phase_eV": {"HSE06": [0.9, -0.61]}}}, "r²SCAN+rVV10_structure_of_the_wurtzite_phase": {"cell_A": [[9.61, 0.0, 0.0], [0.0, 11.097, 0.0], [0.0, 0.0, 10.166]], "fractional_positions": {"Al": "0.9940 0.0089 0.9976; 0.1669 0.2417 0.0010; 0.0025 0.1609 0.2494; 0.9939 0.0063 0.5021; 0.1604 0.2491 0.5033; 0.9989 0.1688 0.7493; 0.1668 0.4095 0.7477; 0.9957 0.6735 0.2591; 0.1616 0.9299 0.2518; 0.9956 0.4968 0.5153; 0.9887 0.6678 0.7473; 0.1648 0.9304 0.7513; 0.3291 0.1660 0.2563; 0.5041 0.4046 0.2536; 0.5065 0.2447 0.5050; 0.3370 0.4935 0.0047; 0.5055 0.7532 0.9911; 0.5043 0.9274 0.2569; 0.5121 0.7574 0.5088; 0.4996 0.9144 0.7482; 0.8321 0.2401 0.9933; 0.6681 0.1572 0.2559; 0.6698 0.9977 0.5020; 0.8330 0.2437 0.5066; 0.6689 0.1614 0.7434; 0.8270 0.4110 0.7471; 0.6597 0.5000 0.9912; 0.8348 0.9242 0.2548; 0.6726 0.4999 0.5120; 0.8307 0.7559 0.5068; 0.6695 0.6683 0.7524; 0.8357 0.9220 0.7513", "Mg": "0.1662 0.4065 0.2497; 0.3391 0.0003 0.0007; 0.3384 0.0058 0.4937; 0.3325 0.1611 0.7395; 0.5032 0.4140 0.7457; 0.3411 0.6667 0.7591; 0.6688 0.9940 0.9955; 0.8250 0.7610 0.9952", "Hf": "0.9975 0.4947 0.9875; 0.1561 0.7620 0.9858; 0.1666 0.7592 0.5117; 0.5021 0.2470 0.9943; 0.3336 0.6709 0.2297; 0.3343 0.4926 0.4957; 0.8355 0.4085 0.2529; 0.6701 0.6694 0.2468", "N": "0.9969 0.0020 0.1891; 0.1630 0.2357 0.1868; 0.9957 0.1682 0.4377; 0.1493 0.4157 0.4498; 0.9988 0.0062 0.6872; 0.1515 0.2537 0.6867; 0.9995 0.1731 0.9386; 0.1786 0.4098 0.9413; 0.9966 0.5138 0.1898; 0.1504 0.7610 0.1955; 0.9927 0.6618 0.4488; 0.1487 0.9230 0.4358; 0.9964 0.4987 0.7052; 0.1530 0.7567 0.7130; 0.9901 0.6642 0.9307; 0.1551 0.9335 0.9368; 0.3339 0.9999 0.2123; 0.5042 0.2431 0.2011; 0.3320 0.1890 0.4407; 0.5209 0.4118 0.4400; 0.3325 0.9820 0.6909; 0.5141 0.2425 0.6856; 0.3263 0.1724 0.9428; 0.4976 0.4243 0.9482; 0.3468 0.4908 0.1975; 0.5057 0.7661 0.1832; 0.3451 0.6749 0.4372; 0.5169 0.9102 0.4389; 0.3204 0.4963 0.6888; 0.5139 0.7500 0.6892; 0.3359 0.6618 0.9760; 0.5000 0.9043 0.9310; 0.6696 0.9994 0.2018; 0.8333 0.2369 0.1852; 0.6718 0.1642 0.4420; 0.8343 0.4144 0.4540; 0.6698 0.9976 0.6884; 0.8341 0.2487 0.6910; 0.6765 0.1670 0.9288; 0.8179 0.4069 0.9409; 0.6613 0.4911 0.1847; 0.8422 0.7591 0.2030; 0.6712 0.6640 0.4479; 0.8361 0.9172 0.4442; 0.6802 0.5075 0.6927; 0.8324 0.7537 0.6921; 0.6583 0.6596 0.9430; 0.8481 0.9257 0.9314"}}, "run_times": ["one phase's search with PET-MAD, and its r²SCAN+rVV10 relaxations in our DFT code, 2 runs (96 atoms): 214 to 272 s each on 8 vCPUs (AMD EPYC).", "one phase's r²SCAN+rVV10 relaxations in our DFT code as a clamped film, with starts and steps from PET-MAD (96 atoms): 276 s on 8 vCPUs (Intel Xeon).", "one route's r²SCAN+rVV10 relaxations and elastic bands in our DFT code, with starts and steps from PET-MAD (96 atoms): 603 s on 8 vCPUs (AMD EPYC 9755).", "r²SCAN+rVV10 single points in our DFT code, with a search for lower electronic states and Bader charges (96 atoms): 571 s on 8 vCPUs (AMD EPYC 9755).", "the phases, bands and saddle relaxed again in r²SCAN, in our DFT code, with steps from PET-MAD (96 atoms): 472 s on 8 vCPUs (AMD EPYC 9755).", "r²SCAN single points in our DFT code, with a search for lower electronic states (96 atoms): 218 s on 8 vCPUs (AMD EPYC 9755).", "the phases, bands and saddle relaxed again in PBEsol, in our DFT code, with steps from PET-MAD (96 atoms): 406 s on 8 vCPUs (AMD EPYC 9755).", "PBEsol single points in our DFT code, with a search for lower electronic states (96 atoms): 53 s on 8 vCPUs (AMD EPYC 9755).", "the phases, bands and saddle relaxed again in LDA, in our DFT code, with steps from PET-MAD (96 atoms): 540 s on 8 vCPUs (AMD EPYC 9755).", "LDA single points in our DFT code, with a search for lower electronic states (96 atoms): 60 s on 8 vCPUs (AMD EPYC 9755).", "HSE06 single points in our DFT code, with a search for lower electronic states (96 atoms): 61 s on one H100."]}